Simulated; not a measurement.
{"formula": "LiBC2O4F2", "space_group": "Cmcm", "property": "Bader charges", "method": {"name": "r²SCAN, with Bader's analysis of the density", "program": "our DFT code", "known_error": "In our tests on over 100 crystals, our DFT code's and VASP's mean charges of an element differed by 0.01 e in the median, and by about 0.3 e at most, in perchlorates, where our DFT code's match a calculation with all the electrons."}, "notes": ["Sites are numbered by element in the order of the structure's list, and are given only where an element's atoms differ by 0.05 e or more.", "A Bader charge is not an oxidation state: in a salt it's usually smaller, and in an alloy it also counts how the atoms share the space.", "Our own script averages the atoms' charges, and gives any maximum of the density on a bond between two like atoms of a non-metal or metalloid to those atoms.", "The remaining notes are on the crystal's structure and ground state.", "The gap in r²SCAN is typically 20 to 30% too narrow, by our tests."], "structure": {"cell": {"a": 6.287, "b": 11.427, "c": 6.286}, "sites": [["Li", "4c", 0, 0.0303, 0.25], ["B", "4c", 0, 0.5988, 0.25], ["C", "8f", 0, 0.2117, 0.6286], ["O", "8f", 0, 0.1224, 0.5241], ["O", "8f", 0, 0.3191, 0.5613], ["F", "8g", 0.1803, 0.5309, 0.25]], "relaxed_in": "r²SCAN", "starting_structure": "a calculated one from the Materials Project"}, "values": {"mean_charges_e": {"Li": 0.93, "B": 2.47, "C": 1.75, "O": -1.3, "F": -0.86}, "charges_of_unlike_sites_e": {"O1": -1.26, "O2": -1.33}, "mean_basin_volumes_Å3": {"Li": 3.1, "B": 1.1, "C": 5.2, "O": 16.3, "F": 15.2}}, "ground_state": {"method": "r²SCAN", "program": "our DFT code", "energy_above_hull_meV_per_atom": 82, "magnetic_order": "none"}, "notes_on_the_results": {"notes": ["The basins leave out 2% of the cell, where the density is under 0.001 electrons per bohr³."]}, "run_times": {"this_property": ["Our DFT code, r²SCAN single point with Bader charges (20 atoms, 180 k-points): 26 s on 4 vCPUs (AMD EPYC)."]}}